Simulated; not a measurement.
{"formula": "Sc5PtIn4", "space_group": "P4/mmm", "property": "electric field gradients and quadrupole couplings", "method": {"name": "r²SCAN", "program": "dft", "known_error": "These runs use the DFT code's usual PAW data, as the ground state did."}, "notes": ["The gradients are for atoms at rest. Vzz is the tensor's principal value of largest size. A coupling is the size of eQVzz/h, for the isotope's tabulated quadrupole moment Q (Stone, IAEA, INDC(NDS)-0833, 2021). A site's number counts its element's sites in the structure's order.", "Spin–orbit coupling is left out, which can move the gradients at and beside Pt and In. In our tests it moved some heavy elements' by next to nothing, and Bi's in Bi₂Se₃ by over half.", "We haven't compared a gradient at Pt with measurement, so the known error doesn't cover it.", "The gradients are those of the magnetic state, whose order, uneven filling of the orbitals or slight distortion can give a site a gradient or an asymmetry that the structure's symmetry forbids. Where it makes a site's atoms differ, the largest is given. An NQR line leaves out the hyperfine field of that order, which would split it.", "The remaining notes are on the crystal's structure and ground state.", "r²SCAN can give a metal moments that are too large, or that the real one lacks, and can choose the wrong order."], "caution": "Some of these results are doubtful; see the notes after them.", "structure": {"cell": {"a": 3.239, "c": 20.501}, "sites": [["Sc", "1a", 0, 0, 0], ["Sc", "2g", 0, 0, 0.21], ["Sc", "2g", 0, 0, 0.4202], ["Pt", "1d", 0.5, 0.5, 0.5], ["In", "2h", 0.5, 0.5, 0.1049], ["In", "2h", 0.5, 0.5, 0.3138]], "relaxed_in": "r²SCAN", "starting_structure": "a calculated one from the Alexandria database"}, "values": {"sites": {"Sc1": {"Vzz_1e21_V_per_m2": 1.25, "asymmetry": 0.0, "isotope": "45Sc", "quadrupole_coupling_size_MHz": 6.66, "highest_NQR_line_MHz": 1.43}, "Sc2": {"Vzz_1e21_V_per_m2": 1.27, "asymmetry": 0.0, "isotope": "45Sc", "quadrupole_coupling_size_MHz": 6.73, "highest_NQR_line_MHz": 1.44}, "Sc3": {"Vzz_1e21_V_per_m2": 0.59, "asymmetry": 0.0, "isotope": "45Sc", "quadrupole_coupling_size_MHz": 3.14, "highest_NQR_line_MHz": 0.673}, "Pt": {"Vzz_1e21_V_per_m2": 6.58, "asymmetry": 0.0, "Vzz_axis": "along c"}, "In1": {"Vzz_1e21_V_per_m2": -13.1, "asymmetry": 0.0, "isotope": "115In", "quadrupole_coupling_size_MHz": 245, "highest_NQR_line_MHz": 40.9}, "In2": {"Vzz_1e21_V_per_m2": -11.0, "asymmetry": 0.0, "isotope": "115In", "quadrupole_coupling_size_MHz": 205, "highest_NQR_line_MHz": 34.2}}}, "ground_state": {"method": "r²SCAN", "program": "dft", "energy_above_hull_meV_per_atom": 35, "magnetic_order": "ferrimagnetic", "kind_of_order_is_decided_in_this_method": false}, "notes_on_the_results": {"notes": ["At Pt, a coarser mesh of k-points changes the gradient by 5%.", "By Löwdin's projections in the DFT code, Pt's d orbitals hold 9.03 electrons, and dxy + dx²−y² − (dxz + dyz)/2 − dz² is −0.03, with z along the axis of Vzz. These counts move charge from anions to cations, so they compare only between sites with like neighbours, and to about 0.03 electron. A positive imbalance makes Vzz more positive, but uneven p orbitals, which aren't counted, often outweigh it.", "The gradient at Pt is what is left of large parts that cancel.", "At Sc1, Sc2, Sc3, In1 and In2, a coarser mesh of k-points may change the gradient by up to a quarter, or by 0.04 × 10²¹ V/m² where it is small.", "The remaining notes are on the crystal's structure and ground state.", "The magnetic order is undecided, since the lowest states are too close to rank with confidence."]}, "run_times": {"this_property": ["r²SCAN single point with electric field gradients (10 atoms, 1,944 k-points, spin-polarised): 2.3 min on 16 vCPUs (Intel Xeon).", "r²SCAN single point with electric field gradients on a coarser k-mesh as a check (10 atoms, 900 k-points, spin-polarised): 2.1 min on 4 vCPUs (Intel Xeon).", "r²SCAN single point (10 atoms, 484 k-points, spin-polarised): 30 s on 16 vCPUs (AMD EPYC).", "Together these used 53 vCPU-minutes."]}}